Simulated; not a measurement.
{"step": "Pt(CH2CHCH2)* → Pt* + CH2CHCH2*", "face": "PtSi(011)", "about": "Part of a network of reactions for the thermal atomic layer deposition of PtSi on itself. The slab was cut from the crystal at rev-vdW-DF2's lattice (a = 5.657, b = 3.626, c = 5.967 Å), and is 8.2 Å thick, with its lowest 50% of atoms held and Si outermost. In rev-vdW-DF2 it had the lowest surface energy of 37 endings of 9 low-index faces that aren't polar, each in its smallest cell, at chemical potentials midway between those of the film's equilibria with its two neighbouring solids. In rev-vdW-DF2's tests of this slab with Cl, CO and an adatom, a finer k-mesh than the energies' moved an energy of adsorption by up to 0.02 eV (1.4%), and more held layers by 0.11 eV (9.7%), where the percentages are of those energies' mean size.", "method": "Plane-wave PAW DFT in our DFT code. rev-vdW-DF2 made the structures and vibrations, from starts that learned potentials proposed, and r²SCAN+rVV10, optB88-vdW and RPBE are single points on those structures. optB88-vdW is close kin to rev-vdW-DF2, so their agreement shows little, and RPBE has no dispersion, so it binds large fragments too weakly. A star marks what is adsorbed. Each fragment is alone in its cell on a clean face, where a film that grows is crowded and rough. Energies are electronic, with no zero-point energy unless they say so. The slab is Pt48Si48, with its lowest 48 atoms held, in a cell of 1.58 nm² by 25 Å, with a dipole correction. Its k-mesh is 2×2 shifted for structures and 2×2 shifted for energies, which are extrapolated from a Gaussian smearing of 0.2 eV. Each energy had a search for lower electronic states. rev-vdW-DF2's also tested for a magnet, and the other methods have spin only where it found one. Wavenumbers are with the slab held still, so by the reduced mass the stretch of a bond to one of its atoms is too low, by up to about half where that atom is much the lighter. Reactants and products are each at their lowest found, and apart, from runs that aren't among those timed here. Atoms count as bonded within 1.22 times the sum of their covalent radii plus 0.1 Å, and hollows of different stacking aren't told apart.", "search": "The learned potential PET-MAD began 32 scans, and refined the lowest, which it also tried at 24 other places. Another learned potential climbed from 32 copies of the lowest tops. DFT tried 1 of the lowest paths, and a lower one may exist. Moves between sites and conformers are taken to be faster than the step. One calculator jumped between all these structures, which is the likely cause of any warning on its trajectory's energy.", "known_errors": ["Against 15 barriers of small molecules on Ru, Rh, Ir and NiAl, derived from measurements (three are those of functionals that match molecular beams, one of them RPBE), the mean absolute error was 0.41 eV (46% of the mean size) in rev-vdW-DF2, 0.50 (55%) in r²SCAN+rVV10, 0.35 (39%) in optB88-vdW and 0.16 (18%) in RPBE. On average rev-vdW-DF2 put the 7 from the gas 0.56 eV (77%) too low, the 5 splittings on the surface 0.29 eV (31%) too low and the 3 recombinations 0.28 eV (22%) too high. In rev-vdW-DF2, 29 differences between them of over 0.2 eV (0.87 on average) were 58% off, and 86% had the right sign. So rev-vdW-DF2 missed our pass mark (0.2 eV and 25%, with differences under 50% off and 85% right in sign). RPBE met it. Trends between faces are barely tested. No measured case had a halogen, a precursor or a large ligand, or was on Mo or a silicide.", "In all 26 whole reactions that were checked against tabulated enthalpies (of metal halides, carbonyls and RuO₄), all four methods put the way from the gaseous precursor to the film too far uphill, by a mean 1.6 to 1.9 eV a molecule (47% to 57% of the mean size). Their spread doesn't show this error, and how it's shared among the steps is unknown.", "A random 162 steps were searched again on PET-MAD alone, about three times as hard and from another seed. In rev-vdW-DF2 its top was over 0.1 eV lower (about 14% of a typical barrier) in 24, and that much higher in 11. Only 10 of the lower ones were converged saddles that lead to the products, and those were at most 0.5 eV lower.", "As a test of the program alone, VASP made r²SCAN+rVV10 single points on the same structures for 1099 steps of smaller fragments without spin. Its barriers differed from our DFT code's by a mean 0.004 eV (0.6% of their mean size), and by at most 0.03."], "outcome": "The top is a saddle that was converged on DFT's forces, with a negative curvature along its mode. DFT relaxations from its two sides gave the structures before and after it. Those could stop at 0.05 eV/Å, so either may be a shelf and no true minimum.", "top_above_the_reactants_eV": {"rev-vdW-DF2": 0.5, "r²SCAN+rVV10": 0.51, "optB88-vdW": 0.52, "RPBE": 0.54, "range": "0.04 eV, 8% of their mean size (0.02 eV without RPBE)"}, "reaction_energy_eV": {"rev-vdW-DF2": 0.33, "r²SCAN+rVV10": 0.31, "optB88-vdW": 0.36, "RPBE": 0.4, "range": "0.09 eV, 26% of their mean size (0.05 eV without RPBE)", "signs": "agree"}, "rates": {"about": "By transition-state theory, at kT/h over the highest in free energy of the top and the two sides, with no tunnelling, diffusion or count of equivalent paths. Where two fragments meet, a constant is per site, and is to be multiplied by both coverages. The adsorbate's atoms vibrate harmonically on a rigid slab, with imaginary modes and those under 50 cm⁻¹ raised to that, which understates the entropy of what is loosely bound.", "°C": [200, 300, 400], "forward": {"rev-vdW-DF2_zero_point_change_to_the_top_eV": -0.05, "rev-vdW-DF2_prefactor_over_the_top_at_300_°C_per_s": "1.5e+12", "log10_rate_constant_per_s": {"rev-vdW-DF2": [7.4, 8.3, 8.8], "r²SCAN+rVV10": [7.2, 8.1, 8.7], "optB88-vdW": [7.2, 8.1, 8.7], "RPBE": [6.9, 7.9, 8.5], "range": [0.5, 0.4, 0.3], "range_without_RPBE": [0.2, 0.2, 0.1]}}, "backward": {"rev-vdW-DF2_zero_point_change_to_the_top_eV": -0.04, "rev-vdW-DF2_prefactor_over_the_top_at_300_°C_per_s": "7.1e+12", "log10_rate_constant_per_s": {"rev-vdW-DF2": [11.5, 11.8, 12.0], "r²SCAN+rVV10": [11.2, 11.5, 11.7], "optB88-vdW": [11.6, 11.8, 12.0], "RPBE": [11.8, 12.0, 12.2], "range": [0.6, 0.5, 0.5], "range_without_RPBE": [0.4, 0.3, 0.3]}}}, "in_rev-vdW-DF2": {"apart": {"Pt(CH2CHCH2)*": "Pt to 4 Pt and 2 Si; C to 1 Si", "Pt*": "Pt to 4 Pt and 2 Si", "CH2CHCH2*": "C to 1 Si (×2); C to 1 Pt"}, "along_the_path": {"before": {"eV_against_the_top_on_the_structures_mesh": -0.26, "parting_Pt1–C5_Å": 2.18, "bonded": "Pt to 4 Pt and 2 Si; C to 1 Si (×2)"}, "top": {"eV_against_the_top_on_the_structures_mesh": 0.0, "parting_Pt1–C5_Å": 2.71, "bonded": "Pt to 4 Pt and 2 Si; C to 1 Si (×2)"}, "after": {"eV_against_the_top_on_the_structures_mesh": -0.22, "parting_Pt1–C5_Å": 3.57, "bonded": "Pt to 4 Pt and 2 Si; C to 1 Si (×2)"}}, "at_the_top": {"bonds_to_the_slab_Å": {"Pt1–Si(s)": [2.33, 2.46], "Pt1–Pt(s)": [2.8, 2.83, 2.85, 3.09], "C2–Si(s)": [1.96], "C7–Si(s)": [1.97]}, "own_bonds_Å": {"C2–H3": 1.1, "C2–H4": 1.1, "C2–C5": 1.47, "C5–H6": 1.1, "C5–C7": 1.48, "C7–H8": 1.11, "C7–H9": 1.1}, "bader_charge_e": -1.63, "bader_charges_e": {"Pt1": -0.65, "C2": -0.56, "H3": 0.04, "H4": 0.04, "C5": -0.07, "H6": 0.05, "C7": -0.56, "H8": 0.04, "H9": 0.04}, "work_function_eV": {"clean": 5.07, "with_it": 4.61}, "d_band_centre_of_the_bonded_atoms_when_clean_eV": -3.4, "largest_move_of_a_slab_atom_Å": 0.2, "wavenumbers_cm-1": "173i 64 104 114 154 184 283 351 411 474 627 703 756 892 1015 1029 1060 1084 1180 1279 1376 1392 2907 2917 2943 3001 3013", "structure_Å": "Pt1 0.00 0.00 0.54; C2 2.58 -1.94 1.86; H3 3.11 -2.84 2.21; H4 2.96 -1.04 2.38; C5 1.11 -2.06 1.91; H6 0.55 -1.25 2.40; C7 0.46 -3.38 1.78; H8 0.95 -4.14 2.42; H9 -0.61 -3.33 2.04; Si(s) -0.08 0.23 -1.90; Pt(s) 0.83 -1.97 -1.31; Pt(s) 0.15 2.55 -1.18; Pt(s) 2.31 0.50 -0.95; Pt(s) -2.14 -1.04 -1.01; Si(s) -1.88 1.31 0.11; Si(s) 3.00 -1.69 -0.04; Si(s) 0.57 -4.11 -0.05"}}, "run_times": ["a search for a fragment's poses with the learned potential PET-MAD (105 atoms): 722 s on 16 vCPUs (AMD EPYC).", "a search for a step's saddles with the learned potential PET-MAD (105 atoms): 942 s on 16 vCPUs (AMD EPYC).", "rev-vdW-DF2 search for a saddle and its ends in our DFT code, with the learned potential PET-MAD choosing the steps (105 atoms): 531 s on 16 vCPUs (AMD EPYC).", "rev-vdW-DF2 relaxation of a slab in our DFT code (96 atoms): 43 s on 16 vCPUs (AMD EPYC).", "rev-vdW-DF2 single point on a slab in our DFT code, with a search for lower electronic states, 3 runs (96 to 105 atoms): 25 to 295 s each on 16 vCPUs (AMD EPYC).", "r²SCAN+rVV10 single point on a slab in our DFT code, with a search for lower electronic states, 2 runs (96 to 105 atoms): 137 to 339 s each on 16 vCPUs (AMD EPYC, Intel Xeon).", "optB88-vdW single point on a slab in our DFT code, with a search for lower electronic states, 2 runs (96 to 105 atoms): 42 to 115 s each on 16 vCPUs (AMD EPYC).", "RPBE single point on a slab in our DFT code, with a search for lower electronic states, 2 runs (96 to 105 atoms): 25 to 83 s each on 16 vCPUs (AMD EPYC, Intel Xeon).", "searches for saddles and their ends with a learned potential, and not DFT (105 atoms): 10 s on one shared H100.", "rev-vdW-DF2 force constants of an adsorbate by finite differences in our DFT code, 2 runs (105 atoms): 667 to 686 s each on 16 vCPUs (AMD EPYC)."]}